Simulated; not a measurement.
{"formula": "YNiSn2", "space_group": "Pnma", "property": "orbital make-up of the electronic states", "method": {"name": "r²SCAN, with Löwdin's projections of the states", "program": "our DFT code", "known_error": "In our tests on 61 crystals, our DFT code and VASP agreed within 0.05 eV on a centre and 1 point on a share nine times in ten, but another choice of orbitals often changes a share by 10 to 60% of itself, and typically moves a centre by 0.1 eV, or by 0.3 for an early metal's d and 0.7 for a metal's p."}, "notes": ["Our DFT code projects the states on free atoms' orbitals, made orthogonal by Löwdin's method, and our own script averages over energy, so counts and shares are approximate.", "A shell's centre is the mean energy of the middle 80% of its filled states, over all its element's atoms, and its marks are the means around their 10% and 90% points. Its count includes its share of the bonds, so a formally empty shell has one too.", "Energies are from the Fermi level, and states are counted down to −12 eV, or −17 for Y 4d, Sn 5s and Sn 5p. A shell may have gaps between its marks, so its centre is a mean and needn't be a level. Weight in a distant band can pull a mark far out, and the centre too.", "Densities of states are of both spins, and are converged to about 5%, except beside narrow peaks and in dips. Those at the Fermi level are averaged over about 0.1 eV, so beside a steep edge they take in its tail.", "The rest of the states lies in shells that aren't named, such as most elements' outer s, or in no orbital, as between the atoms. Most metals' empty p shells aren't projected on, so their neighbours' counts and shares take in part of that weight.", "The d shell of Y is wide enough to take in part of the neighbours' states, so its weight in the filled states and at the Fermi level can be too high.", "These states are calculated without spin–orbit coupling, which would split Sn 5p."], "caution": "The crystal's structure or ground state is in some doubt; see the notes after the results.", "structure": {"cell": {"a": 16.035, "b": 4.415, "c": 14.668}, "sites": [["Y", "4c", 0.124, 0.25, 0.231], ["Y", "4c", 0.1511, 0.25, 0.9738], ["Y", "4c", 0.3555, 0.25, 0.1083], ["Ni", "4c", 0.1975, 0.25, 0.7502], ["Ni", "4c", 0.2005, 0.25, 0.4577], ["Ni", "4c", 0.4488, 0.25, 0.6041], ["Sn", "4c", 0.0358, 0.25, 0.7451], ["Sn", "4c", 0.0445, 0.25, 0.4525], ["Sn", "4c", 0.2859, 0.25, 0.6075], ["Sn", "4c", 0.3131, 0.25, 0.3265], ["Sn", "4c", 0.3264, 0.25, 0.8738], ["Sn", "4c", 0.4792, 0.25, 0.4223]], "relaxed_in": "r²SCAN", "starting_structure": "a calculated one from the Materials Project"}, "values": {"filled_shells": {"Y 4d": {"electrons_per_atom": 2.2, "centre_eV": -2.38, "lower_mark_eV": -7.1, "upper_mark_eV": -0.4}, "Ni 3d": {"electrons_per_atom": 8.9, "centre_eV": -1.97, "lower_mark_eV": -3.0, "upper_mark_eV": -1.0}, "Sn 5s": {"electrons_per_atom": 1.4, "centre_eV": -7.57, "lower_mark_eV": -9.8, "upper_mark_eV": -3.4}, "Sn 5p": {"electrons_per_atom": 2.8, "centre_eV": -2.9, "lower_mark_eV": -6.5, "upper_mark_eV": -0.8}}, "states_at_the_fermi_level_per_eV_per_atom": 0.33, "mean_states_per_eV_per_atom_in_ranges_from_the_fermi_level": {"−1.5 to 0 eV": 0.74, "−0.3 to 0 eV": 0.41, "0 to 0.3 eV": 0.32, "0 to 1.5 eV": 0.39}, "shares_at_the_fermi_level_percent": {"Sn 5p": 34, "Y 4d": 32, "Ni 3d": 24, "Sn 5s": 5, "the rest": 5}, "states_at_the_fermi_level_per_eV_per_atom_of_its_element": {"Y 4d": 0.42, "Ni 3d": 0.32, "Sn 5s": 0.031, "Sn 5p": 0.23}}, "ground_state": {"method": "r²SCAN", "program": "our DFT code", "energy_above_hull_meV_per_atom": 0, "magnetic_order": "none"}, "notes_on_the_results": {"notes": ["Within 1.5 eV of the Fermi level the density of states, per eV and atom and averaged over about 0.1 eV, is highest (1.20) at the lower end of that range. Within 1.5 eV of the Fermi level it is lowest (0.31) at +0.35 eV.", "The remaining notes are on the crystal's structure and ground state.", "Learned potentials relaxed some other structures of this formula and put them higher, and DFT didn't calculate them, so one may still be lower."]}, "run_times": {"this_property": ["Our DFT code, r²SCAN single point with density of states (48 atoms, 72 k-points, 300-point k-mesh for the density of states): 10 min on 16 vCPUs (AMD EPYC)."]}}